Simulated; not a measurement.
{"material": "amorphous Ga₀.₇Sc₀.₃O₁.₅ on GaN", "family": "amorphous insulators on GaN and silicon carbide", "design": {"channel": "GaN", "host": "Ga", "guest": "Sc", "share": 0.3, "nitrogen": 0}, "what": "one periodic stack of amorphous Ga₀.₇Sc₀.₃O₁.₅ and GaN(0001), with two interfaces", "formula": "Ga155Sc15H18N120O84", "method": "Quenched from the melt with the learned potential PET-MAD, and partly relaxed in r²SCAN with the channel's inner planes held. The barriers use this stack's line-up, HSE06 edges for the channel, and dielectric-dependent PBE0 edges for the vibrating glass. The channel is two mirrored halves, whose backs are capped with hydrogen and face each other across a gap.", "check_against_measurements": {"summary": "Barriers for holes were compared with 18 photoemission values from three groups, mostly of simple oxides on GaN. A change of insulator within one group's values was 0.63 eV off, against 1.03 eV for predicting no change, but among the metal oxides alone it was hardly better than predicting no change. Barriers for electrons failed the same check (1.6 eV off, no better than no change), and oxynitrides, the interface's own dipole and the other properties are unchecked.", "properties": {"barrier for holes": {"bar": "missed, with an error in a change of 0.63 eV, where 0.5 was allowed and predicting no change gives 1.03", "least_change_taken_as_resolved": "0.65 eV"}}, "failed": {"barrier for electrons": "an error in a change of 1.63 eV, against a bar of 0.50 and 1.60 for predicting no change"}}, "known_limit": "Against 12 measured cases on GaN and SiC, ten of this method's conduction edges were within about 0.8 eV, as often high as low. MgO's was about 3 eV too low, and that of an oxide of Al and Ti 1.5 eV too high. So a change in the barrier for electrons between insulators was no better than predicting none.", "caveats": ["By our own rule, a cell is partly crystallised if its cations' strongest Bragg peak is over half a perfect crystal's. Glassy ones have 0.15 to 0.4 of it, and some lie between.", "The hybrid's gaps of these glasses can miss those of real films by about 2 eV either way. Silica's is 9.9 eV against a measured 8.9 (Afanas'ev and Stesmans, 2000), and MgO's barriers on GaN are 2.3 eV for holes and 0.1 for electrons, against a measured 1.2 and 2.8 (Supardan and colleagues, 2019)."], "against_photoemission": "This very pair wasn't compared. In the check's Ga₂O₃ on GaN, the insulator's conduction edge over the channel's valence edge is 0.38 eV below one group's measured value, and the barrier for holes is within 0.1 eV of one group's measured value. This design may miss by another amount.", "quench_ps": 13.8, "partly_crystallised": false, "strongest_bragg_peak_of_the_cations": 0.353, "barriers_ev": {"electrons": 0.706, "holes": 1.281}, "r2scan_gap_at_one_k_point_ev": 1.985, "largest_force_left_ev_angstrom": 0.062, "structure_from_learned_potential": {"lattice_angstrom": [[9.567, 5.524, 0.0], [-9.567, 5.524, 0.0], [0.0, 0.0, 46.535]], "sites_fractional": [["Ga", 0.0043, 0.5024, 0.6041], ["Ga", 0.1649, 0.8337, 0.6019], ["Ga", 0.9991, 0.0019, 0.5989], ["Ga", 0.1703, 0.3392, 0.601], ["Ga", 0.3373, 0.6757, 0.6035], ["Ga", 0.3307, 0.1696, 0.6022], ["Ga", 0.5018, 0.5023, 0.6014], ["Ga", 0.6648, 0.8317, 0.6053], ["Ga", 0.5091, 0.0075, 0.6021], ["Ga", 0.6643, 0.3361, 0.6005], ["Ga", 0.833, 0.672, 0.6057], ["Ga", 0.8413, 0.175, 0.6017], ["N", 0.1686, 0.6689, 0.5891], ["N", 0.336, 0.0028, 0.5907], ["N", 0.1673, 0.1704, 0.5875], ["N", 0.337, 0.5087, 0.5895], ["N", 0.5035, 0.8378, 0.5892], ["N", 0.4969, 0.3331, 0.5876], ["N", 0.6696, 0.6707, 0.5893], ["N", 0.8287, 0.0007, 0.5898], ["N", 0.6729, 0.1732, 0.588], ["N", 0.8364, 0.5056, 0.5914], ["N", 0.9985, 0.8328, 0.5883], ["N", 0.0048, 0.34, 0.5879], ["Ga", 0.167, 0.6664, 0.5473], ["Ga", 0.3339, 0.0004, 0.5475], ["Ga", 0.1673, 0.1675, 0.5462], ["Ga", 0.3341, 0.5017, 0.5472], ["Ga", 0.5008, 0.8334, 0.5474], ["Ga", 0.4993, 0.3331, 0.5464], ["Ga", 0.668, 0.668, 0.5475], ["Ga", 0.8312, 0.9994, 0.5473], ["Ga", 0.6675, 0.1673, 0.5466], ["Ga", 0.8347, 0.5018, 0.548], ["Ga", 0.9992, 0.832, 0.5468], ["Ga", 0.0004, 0.3344, 0.5466], ["N", 0.0, 0.5, 0.5334], ["N", 0.1667, 0.8333, 0.5334], ["N", 0.0, 0.0, 0.5334], ["N", 0.1667, 0.3333, 0.5334], ["N", 0.3333, 0.6667, 0.5334], ["N", 0.3333, 0.1667, 0.5334], ["N", 0.5, 0.5, 0.5334], ["N", 0.6667, 0.8333, 0.5334], ["N", 0.5, 0.0, 0.5334], ["N", 0.6667, 0.3333, 0.5334], ["N", 0.8333, 0.6667, 0.5334], ["N", 0.8333, 0.1667, 0.5334], ["Ga", 0.0, 0.5, 0.4913], ["Ga", 0.1667, 0.8333, 0.4913], ["Ga", 0.0, 0.0, 0.4913], ["Ga", 0.1667, 0.3333, 0.4913], ["Ga", 0.3333, 0.6667, 0.4913], ["Ga", 0.3333, 0.1667, 0.4913], ["Ga", 0.5, 0.5, 0.4913], ["Ga", 0.6667, 0.8333, 0.4913], ["Ga", 0.5, 0.0, 0.4913], ["Ga", 0.6667, 0.3333, 0.4913], ["Ga", 0.8333, 0.6667, 0.4913], ["Ga", 0.8333, 0.1667, 0.4913], ["N", 0.1667, 0.6667, 0.4776], ["N", 0.3333, 1.0, 0.4776], ["N", 0.1667, 0.1667, 0.4776], ["N", 0.3333, 0.5, 0.4776], ["N", 0.5, 0.8333, 0.4776], ["N", 0.5, 0.3333, 0.4776], ["N", 0.6667, 0.6667, 0.4776], ["N", 0.8333, 1.0, 0.4776], ["N", 0.6667, 0.1667, 0.4776], ["N", 0.8333, 0.5, 0.4776], ["N", 0.0, 0.8333, 0.4776], ["N", 1.0, 0.3333, 0.4776], ["Ga", 0.1667, 0.6667, 0.4355], ["Ga", 0.3333, 1.0, 0.4355], ["Ga", 0.1667, 0.1667, 0.4355], ["Ga", 0.3333, 0.5, 0.4355], ["Ga", 0.5, 0.8333, 0.4355], ["Ga", 0.5, 0.3333, 0.4355], ["Ga", 0.6667, 0.6667, 0.4355], ["Ga", 0.8333, 1.0, 0.4355], ["Ga", 0.6667, 0.1667, 0.4355], ["Ga", 0.8333, 0.5, 0.4355], ["Ga", 0.0, 0.8333, 0.4355], ["Ga", 1.0, 0.3333, 0.4355], ["N", 0.0, 0.5, 0.4217], ["N", 0.1667, 0.8333, 0.4217], ["N", 0.0, 0.0, 0.4217], ["N", 0.1667, 0.3333, 0.4217], ["N", 0.3333, 0.6667, 0.4217], ["N", 0.3333, 0.1667, 0.4217], ["N", 0.5, 0.5, 0.4217], ["N", 0.6667, 0.8333, 0.4217], ["N", 0.5, 0.0, 0.4217], ["N", 0.6667, 0.3333, 0.4217], ["N", 0.8333, 0.6667, 0.4217], ["N", 0.8333, 0.1667, 0.4217], ["Ga", 0.0, 0.5, 0.3797], ["Ga", 0.1667, 0.8333, 0.3797], ["Ga", 0.0, 0.0, 0.3797], ["Ga", 0.1667, 0.3333, 0.3797], ["Ga", 0.3333, 0.6667, 0.3797], ["Ga", 0.3333, 0.1667, 0.3797], ["Ga", 0.5, 0.5, 0.3797], ["Ga", 0.6667, 0.8333, 0.3797], ["Ga", 0.5, 0.0, 0.3797], ["Ga", 0.6667, 0.3333, 0.3797], ["Ga", 0.8333, 0.6667, 0.3797], ["Ga", 0.8333, 0.1667, 0.3797], ["N", 0.1667, 0.6667, 0.3659], ["N", 0.3333, 1.0, 0.3659], ["N", 0.1667, 0.1667, 0.3659], ["N", 0.3333, 0.5, 0.3659], ["N", 0.5, 0.8333, 0.3659], ["N", 0.5, 0.3333, 0.3659], ["N", 0.6667, 0.6667, 0.3659], ["N", 0.8333, 1.0, 0.3659], ["N", 0.6667, 0.1667, 0.3659], ["N", 0.8333, 0.5, 0.3659], ["N", 0.0, 0.8333, 0.3659], ["N", 1.0, 0.3333, 0.3659], ["H", 0.3333, 1.0, 0.344], ["H", 0.1667, 0.1667, 0.344], ["H", 0.3333, 0.5, 0.344], ["H", 0.5, 0.8333, 0.344], ["H", 0.6667, 0.6667, 0.344], ["H", 0.6667, 0.1667, 0.344], ["H", 0.8333, 0.5, 0.344], ["H", 0.0, 0.8333, 0.344], ["H", 1.0, 0.3333, 0.344], ["Ga", 0.0052, 0.5008, 0.9985], ["Ga", 0.1668, 0.83, 0.0004], ["Ga", 0.0042, 0.0016, 0.0003], ["Ga", 0.1687, 0.3364, 0.9993], ["Ga", 0.3373, 0.6662, 0.0004], ["Ga", 0.3347, 0.1673, 0.0007], ["Ga", 0.5019, 0.4958, 0.9992], ["Ga", 0.672, 0.8345, 0.0015], ["Ga", 0.5046, 0.0016, 0.9993], ["Ga", 0.6733, 0.3286, 0.0006], ["Ga", 0.8331, 0.6604, 0.0002], ["Ga", 0.8402, 0.167, 0.9979], ["N", 0.1706, 0.6665, 0.0139], ["N", 0.3353, 0.999, 0.0129], ["N", 0.1686, 0.1701, 0.014], ["N", 0.3382, 0.4997, 0.0137], ["N", 0.5026, 0.8344, 0.0137], ["N", 0.5049, 0.3309, 0.0137], ["N", 0.6671, 0.6628, 0.0133], ["N", 0.8386, 0.0015, 0.0142], ["N", 0.6718, 0.1626, 0.0138], ["N", 0.8382, 0.4968, 0.0141], ["N", 0.9991, 0.8306, 0.0138], ["N", 0.0034, 0.3354, 0.0131], ["Ga", 0.1668, 0.6663, 0.0556], ["Ga", 0.3338, 0.9998, 0.0554], ["Ga", 0.1666, 0.1675, 0.0557], ["Ga", 0.3341, 0.4997, 0.0556], ["Ga", 0.5001, 0.8337, 0.0556], ["Ga", 0.5009, 0.3332, 0.0556], ["Ga", 0.6666, 0.6657, 0.0555], ["Ga", 0.8345, 0.0011, 0.0557], ["Ga", 0.6678, 0.1659, 0.0555], ["Ga", 0.8345, 0.4995, 0.0557], ["Ga", 0.9996, 0.833, 0.0556], ["Ga", 0.0002, 0.3337, 0.0551], ["N", 0.0, 0.5, 0.0696], ["N", 0.1667, 0.8333, 0.0696], ["N", 0.0, 0.0, 0.0696], ["N", 0.1667, 0.3333, 0.0696], ["N", 0.3333, 0.6667, 0.0696], ["N", 0.3333, 0.1667, 0.0696], ["N", 0.5, 0.5, 0.0696], ["N", 0.6667, 0.8333, 0.0696], ["N", 0.5, 0.0, 0.0696], ["N", 0.6667, 0.3333, 0.0696], ["N", 0.8333, 0.6667, 0.0696], ["N", 0.8333, 0.1667, 0.0696], ["Ga", 0.0, 0.5, 0.1116], ["Ga", 0.1667, 0.8333, 0.1116], ["Ga", 0.0, 0.0, 0.1116], ["Ga", 0.1667, 0.3333, 0.1116], ["Ga", 0.3333, 0.6667, 0.1116], ["Ga", 0.3333, 0.1667, 0.1116], ["Ga", 0.5, 0.5, 0.1116], ["Ga", 0.6667, 0.8333, 0.1116], ["Ga", 0.5, 0.0, 0.1116], ["Ga", 0.6667, 0.3333, 0.1116], ["Ga", 0.8333, 0.6667, 0.1116], ["Ga", 0.8333, 0.1667, 0.1116], ["N", 0.1667, 0.6667, 0.1254], ["N", 0.3333, 1.0, 0.1254], ["N", 0.1667, 0.1667, 0.1254], ["N", 0.3333, 0.5, 0.1254], ["N", 0.5, 0.8333, 0.1254], ["N", 0.5, 0.3333, 0.1254], ["N", 0.6667, 0.6667, 0.1254], ["N", 0.8333, 1.0, 0.1254], ["N", 0.6667, 0.1667, 0.1254], ["N", 0.8333, 0.5, 0.1254], ["N", 0.0, 0.8333, 0.1254], ["N", 1.0, 0.3333, 0.1254], ["Ga", 0.1667, 0.6667, 0.1674], ["Ga", 0.3333, 1.0, 0.1674], ["Ga", 0.1667, 0.1667, 0.1674], ["Ga", 0.3333, 0.5, 0.1674], ["Ga", 0.5, 0.8333, 0.1674], ["Ga", 0.5, 0.3333, 0.1674], ["Ga", 0.6667, 0.6667, 0.1674], ["Ga", 0.8333, 1.0, 0.1674], ["Ga", 0.6667, 0.1667, 0.1674], ["Ga", 0.8333, 0.5, 0.1674], ["Ga", 0.0, 0.8333, 0.1674], ["Ga", 1.0, 0.3333, 0.1674], ["N", 0.0, 0.5, 0.1812], ["N", 0.1667, 0.8333, 0.1812], ["N", 0.0, 0.0, 0.1812], ["N", 0.1667, 0.3333, 0.1812], ["N", 0.3333, 0.6667, 0.1812], ["N", 0.3333, 0.1667, 0.1812], ["N", 0.5, 0.5, 0.1812], ["N", 0.6667, 0.8333, 0.1812], ["N", 0.5, 0.0, 0.1812], ["N", 0.6667, 0.3333, 0.1812], ["N", 0.8333, 0.6667, 0.1812], ["N", 0.8333, 0.1667, 0.1812], ["Ga", 0.0, 0.5, 0.2232], ["Ga", 0.1667, 0.8333, 0.2232], ["Ga", 0.0, 0.0, 0.2232], ["Ga", 0.1667, 0.3333, 0.2232], ["Ga", 0.3333, 0.6667, 0.2232], ["Ga", 0.3333, 0.1667, 0.2232], ["Ga", 0.5, 0.5, 0.2232], ["Ga", 0.6667, 0.8333, 0.2232], ["Ga", 0.5, 0.0, 0.2232], ["Ga", 0.6667, 0.3333, 0.2232], ["Ga", 0.8333, 0.6667, 0.2232], ["Ga", 0.8333, 0.1667, 0.2232], ["N", 0.1667, 0.6667, 0.237], ["N", 0.3333, 1.0, 0.237], ["N", 0.1667, 0.1667, 0.237], ["N", 0.3333, 0.5, 0.237], ["N", 0.5, 0.8333, 0.237], ["N", 0.5, 0.3333, 0.237], ["N", 0.6667, 0.6667, 0.237], ["N", 0.8333, 1.0, 0.237], ["N", 0.6667, 0.1667, 0.237], ["N", 0.8333, 0.5, 0.237], ["N", 0.0, 0.8333, 0.237], ["N", 1.0, 0.3333, 0.237], ["H", 0.3333, 1.0, 0.2589], ["H", 0.1667, 0.1667, 0.2589], ["H", 0.3333, 0.5, 0.2589], ["H", 0.5, 0.8333, 0.2589], ["H", 0.6667, 0.6667, 0.2589], ["H", 0.6667, 0.1667, 0.2589], ["H", 0.8333, 0.5, 0.2589], ["H", 0.0, 0.8333, 0.2589], ["H", 1.0, 0.3333, 0.2589], ["Ga", 0.7417, 0.8063, 0.8491], ["O", 0.528, 0.7741, 0.755], ["O", 0.3584, 0.5069, 0.9106], ["O", 0.6778, 0.8416, 0.9624], ["Ga", 0.8529, 0.6783, 0.893], ["Ga", 0.4011, 0.0652, 0.8251], ["Ga", 0.5358, 0.6193, 0.8975], ["O", 0.7352, 0.7082, 0.7074], ["O", 0.7669, 0.7995, 0.8107], ["Ga", 0.142, 0.1595, 0.6577], ["O", 0.8316, 0.7029, 0.6457], ["O", 0.1461, 0.7247, 0.8611], ["O", 0.7579, 0.2736, 0.6915], ["O", 0.2711, 0.8994, 0.8049], ["O", 0.4017, 0.3328, 0.8655], ["Sc", 0.7667, 0.625, 0.7973], ["O", 0.149, 0.5118, 0.6928], ["Ga", 0.9097, 0.2167, 0.923], ["Ga", 0.5309, 0.9114, 0.7344], ["Ga", 0.9938, 0.6661, 0.9426], ["O", 0.6657, 0.4273, 0.8209], ["O", 0.4624, 0.7983, 0.8137], ["O", 0.5405, 0.4196, 0.6909], ["O", 0.7816, 0.0462, 0.7922], ["O", 0.2009, 0.6631, 0.9114], ["O", 0.2677, 0.0864, 0.7352], ["O", 0.2428, 0.223, 0.9098], ["O", 0.8622, 0.1639, 0.9596], ["O", 0.3162, 0.1854, 0.6426], ["Ga", 0.168, 0.9944, 0.944], ["O", 0.0831, 0.0117, 0.7925], ["O", 0.9188, 0.5991, 0.7065], ["O", 0.6279, 0.3006, 0.6395], ["O", 0.489, 0.4784, 0.7515], ["Sc", 0.2262, 0.3482, 0.8801], ["O", 0.2772, 0.552, 0.7513], ["O", 0.1173, 0.9872, 0.6853], ["O", 0.4392, 0.1286, 0.6921], ["O", 0.6188, 0.3034, 0.7358], ["O", 0.8207, 0.6185, 0.9611], ["Ga", 0.7606, 0.3232, 0.8253], ["O", 0.1251, 0.6981, 0.7551], ["O", 0.4688, 0.6291, 0.7004], ["O", 0.861, 0.7474, 0.8583], ["O", 0.0117, 0.8845, 0.7416], ["Ga", 0.5982, 0.1547, 0.7122], ["O", 0.0374, 0.1937, 0.685], ["O", 0.26, 0.993, 0.9118], ["O", 0.6472, 0.8055, 0.9093], ["O", 0.7277, 0.167, 0.9081], ["Ga", 0.7991, 0.4278, 0.7256], ["O", 0.1925, 0.3716, 0.9594], ["O", 0.0433, 0.5077, 0.6437], ["O", 0.3685, 0.0455, 0.8632], ["Ga", 0.6019, 0.1627, 0.9356], ["O", 0.6264, 0.7933, 0.645], ["O", 0.5554, 0.6611, 0.8582], ["O", 0.145, 0.8268, 0.9607], ["O", 0.8641, 0.2233, 0.6408], ["O", 0.35, 0.6704, 0.9605], ["Ga", 0.34, 0.4541, 0.7743], ["O", 0.5178, 0.4856, 0.6397], ["Sc", 0.3267, 0.7366, 0.774], ["Sc", 0.4413, 0.3061, 0.7255], ["O", 0.4442, 0.5096, 0.8097], ["Sc", 0.5118, 0.8288, 0.9409], ["Ga", 0.8681, 0.7087, 0.7326], ["Ga", 0.6851, 0.9887, 0.8918], ["O", 0.9561, 0.8102, 0.9204], ["Ga", 0.0019, 0.85, 0.6576], ["O", 0.3086, 0.1648, 0.9614], ["O", 0.3441, 0.7258, 0.6433], ["O", 0.2594, 0.3167, 0.7187], ["Ga", 0.0344, 0.3451, 0.664], ["Sc", 0.2953, 0.8585, 0.891], ["O", 0.3709, 0.9068, 0.7488], ["Ga", 0.087, 0.6084, 0.7194], ["Sc", 0.0788, 0.3906, 0.8234], ["O", 0.5277, 0.2579, 0.9156], ["O", 0.1729, 0.3194, 0.7894], ["O", 0.0168, 0.002, 0.9605], ["Sc", 0.0905, 0.1134, 0.7209], ["O", 0.9546, 0.4179, 0.7407], ["O", 0.3626, 0.2053, 0.8111], ["O", 0.665, 0.5646, 0.9034], ["Ga", 0.2923, 0.497, 0.7133], ["Ga", 0.3207, 0.3289, 0.9429], ["O", 0.7531, 0.7349, 0.7611], ["O", 0.9206, 0.3931, 0.849], ["Ga", 0.4124, 0.633, 0.8342], ["Ga", 0.6997, 0.1971, 0.656], ["Ga", 0.2692, 0.9733, 0.7027], ["O", 0.9104, 0.5569, 0.9072], ["O", 0.5653, 0.0223, 0.6406], ["Ga", 0.5149, 0.856, 0.6613], ["O", 0.1585, 0.5927, 0.8028], ["Ga", 0.5903, 0.6658, 0.7359], ["Ga", 0.6353, 0.9736, 0.8178], ["O", 0.0644, 0.3734, 0.9066], ["O", 0.2402, 0.5153, 0.8518], ["Sc", 0.8449, 0.9025, 0.9348], ["O", 0.4907, 0.9098, 0.9014], ["O", 0.2084, 0.7798, 0.6959], ["O", 0.165, 0.3277, 0.6403], ["O", 0.4964, 0.4588, 0.9591], ["Ga", 0.132, 0.733, 0.8232], ["O", 0.0106, 0.0021, 0.6379], ["O", 0.7082, 0.9569, 0.8531], ["O", 0.5999, 0.1284, 0.8213], ["Ga", 0.1956, 0.5297, 0.9386], ["Ga", 0.1745, 0.6788, 0.6611], ["Sc", 0.6227, 0.6285, 0.6715], ["O", 0.1289, 0.8034, 0.6412], ["Ga", 0.9809, 0.5403, 0.7768], ["Ga", 0.371, 0.173, 0.892], ["O", 0.9652, 0.6694, 0.8041], ["Ga", 0.4878, 0.3186, 0.6582], ["O", 0.1133, 0.2368, 0.843], ["O", 0.8751, 0.0481, 0.9055], ["Sc", 0.6545, 0.4529, 0.9382], ["Sc", 0.8529, 0.2014, 0.7614], ["Sc", 0.0491, 0.5331, 0.8831], ["O", 0.516, 0.0028, 0.9587], ["Sc", 0.1822, 0.9279, 0.7653], ["Ga", 0.4815, 0.3789, 0.8302], ["O", 0.5459, 0.9445, 0.6956], ["O", 0.0383, 0.5308, 0.9589], ["O", 0.8237, 0.5508, 0.7591], ["O", 0.6706, 0.0927, 0.7412], ["O", 0.8867, 0.3521, 0.7944], ["O", 0.9482, 0.1022, 0.7475], ["Ga", 0.1742, 0.1768, 0.8119], ["O", 0.6862, 0.314, 0.9612], ["Sc", 0.8806, 0.9368, 0.7776]]}, "structure_after_r2scan": {"lattice_angstrom": [[9.567, 5.524, 0.0], [-9.567, 5.524, 0.0], [0.0, 0.0, 46.535]], "sites_fractional": [["Ga", 0.0017, 0.5007, 0.604], ["Ga", 0.1625, 0.8322, 0.602], ["Ga", 0.9976, 1.0, 0.5998], ["Ga", 0.1679, 0.3374, 0.6016], ["Ga", 0.3343, 0.6736, 0.6033], ["Ga", 0.3283, 0.168, 0.6027], ["Ga", 0.5002, 0.5014, 0.6014], ["Ga", 0.6623, 0.8295, 0.6053], ["Ga", 0.5062, 0.0061, 0.6019], ["Ga", 0.6623, 0.3346, 0.6012], ["Ga", 0.8316, 0.6713, 0.6064], ["Ga", 0.838, 0.1735, 0.6026], ["N", 0.1664, 0.6676, 0.589], ["N", 0.3336, 0.0017, 0.5906], ["N", 0.1653, 0.169, 0.5879], ["N", 0.3345, 0.5066, 0.5897], ["N", 0.5012, 0.8362, 0.5892], ["N", 0.4951, 0.3317, 0.5879], ["N", 0.6684, 0.6693, 0.5894], ["N", 0.8276, 0.9999, 0.5904], ["N", 0.6711, 0.1723, 0.5882], ["N", 0.8339, 0.5042, 0.5915], ["N", 0.9966, 0.8316, 0.5884], ["N", 0.002, 0.3374, 0.5882], ["Ga", 0.1667, 0.6663, 0.5472], ["Ga", 0.3334, 0.0003, 0.5476], ["Ga", 0.167, 0.1673, 0.5465], ["Ga", 0.3336, 0.5014, 0.5473], ["Ga", 0.5005, 0.8333, 0.5474], ["Ga", 0.4991, 0.3329, 0.5466], ["Ga", 0.6681, 0.6678, 0.5476], ["Ga", 0.8312, 0.9995, 0.5476], ["Ga", 0.6676, 0.1675, 0.5467], ["Ga", 0.8342, 0.5018, 0.5482], ["Ga", 0.9988, 0.8319, 0.547], ["Ga", 0.0001, 0.3341, 0.5468], ["N", 0.0, 0.5, 0.5334], ["N", 0.1667, 0.8333, 0.5334], ["N", 0.0, 0.0, 0.5334], ["N", 0.1667, 0.3333, 0.5334], ["N", 0.3333, 0.6667, 0.5334], ["N", 0.3333, 0.1667, 0.5334], ["N", 0.5, 0.5, 0.5334], ["N", 0.6667, 0.8333, 0.5334], ["N", 0.5, 0.0, 0.5334], ["N", 0.6667, 0.3333, 0.5334], ["N", 0.8333, 0.6667, 0.5334], ["N", 0.8333, 0.1667, 0.5334], ["Ga", 0.0, 0.5, 0.4913], ["Ga", 0.1667, 0.8333, 0.4913], ["Ga", 0.0, 0.0, 0.4913], ["Ga", 0.1667, 0.3333, 0.4913], ["Ga", 0.3333, 0.6667, 0.4913], ["Ga", 0.3333, 0.1667, 0.4913], ["Ga", 0.5, 0.5, 0.4913], ["Ga", 0.6667, 0.8333, 0.4913], ["Ga", 0.5, 0.0, 0.4913], ["Ga", 0.6667, 0.3333, 0.4913], ["Ga", 0.8333, 0.6667, 0.4913], ["Ga", 0.8333, 0.1667, 0.4913], ["N", 0.1667, 0.6667, 0.4776], ["N", 0.3333, 1.0, 0.4776], ["N", 0.1667, 0.1667, 0.4776], ["N", 0.3333, 0.5, 0.4776], ["N", 0.5, 0.8333, 0.4776], ["N", 0.5, 0.3333, 0.4776], ["N", 0.6667, 0.6667, 0.4776], ["N", 0.8333, 1.0, 0.4776], ["N", 0.6667, 0.1667, 0.4776], ["N", 0.8333, 0.5, 0.4776], ["N", 0.0, 0.8333, 0.4776], ["N", 1.0, 0.3333, 0.4776], ["Ga", 0.1667, 0.6667, 0.4355], ["Ga", 0.3333, 1.0, 0.4355], ["Ga", 0.1667, 0.1667, 0.4355], ["Ga", 0.3333, 0.5, 0.4355], ["Ga", 0.5, 0.8333, 0.4355], ["Ga", 0.5, 0.3333, 0.4355], ["Ga", 0.6667, 0.6667, 0.4355], ["Ga", 0.8333, 1.0, 0.4355], ["Ga", 0.6667, 0.1667, 0.4355], ["Ga", 0.8333, 0.5, 0.4355], ["Ga", 0.0, 0.8333, 0.4355], ["Ga", 1.0, 0.3333, 0.4355], ["N", 0.0, 0.5, 0.4217], ["N", 0.1667, 0.8333, 0.4217], ["N", 0.0, 0.0, 0.4217], ["N", 0.1667, 0.3333, 0.4217], ["N", 0.3333, 0.6667, 0.4217], ["N", 0.3333, 0.1667, 0.4217], ["N", 0.5, 0.5, 0.4217], ["N", 0.6667, 0.8333, 0.4217], ["N", 0.5, 0.0, 0.4217], ["N", 0.6667, 0.3333, 0.4217], ["N", 0.8333, 0.6667, 0.4217], ["N", 0.8333, 0.1667, 0.4217], ["Ga", 0.0, 0.5, 0.3797], ["Ga", 0.1667, 0.8333, 0.3797], ["Ga", 0.0, 0.0, 0.3797], ["Ga", 0.1667, 0.3333, 0.3797], ["Ga", 0.3333, 0.6667, 0.3797], ["Ga", 0.3333, 0.1667, 0.3797], ["Ga", 0.5, 0.5, 0.3797], ["Ga", 0.6667, 0.8333, 0.3797], ["Ga", 0.5, 0.0, 0.3797], ["Ga", 0.6667, 0.3333, 0.3797], ["Ga", 0.8333, 0.6667, 0.3797], ["Ga", 0.8333, 0.1667, 0.3797], ["N", 0.1667, 0.6667, 0.3659], ["N", 0.3333, 1.0, 0.3659], ["N", 0.1667, 0.1667, 0.3659], ["N", 0.3333, 0.5, 0.3659], ["N", 0.5, 0.8333, 0.3659], ["N", 0.5, 0.3333, 0.3659], ["N", 0.6667, 0.6667, 0.3659], ["N", 0.8333, 1.0, 0.3659], ["N", 0.6667, 0.1667, 0.3659], ["N", 0.8333, 0.5, 0.3659], ["N", 0.0, 0.8333, 0.3659], ["N", 1.0, 0.3333, 0.3659], ["H", 0.3333, 1.0, 0.344], ["H", 0.1667, 0.1667, 0.344], ["H", 0.3333, 0.5, 0.344], ["H", 0.5, 0.8333, 0.344], ["H", 0.6667, 0.6667, 0.344], ["H", 0.6667, 0.1667, 0.344], ["H", 0.8333, 0.5, 0.344], ["H", 0.0, 0.8333, 0.344], ["H", 1.0, 0.3333, 0.344], ["Ga", 0.0024, 0.4974, 0.9994], ["Ga", 0.1636, 0.8293, 0.0004], ["Ga", 0.0024, 0.0019, 0.002], ["Ga", 0.1673, 0.3358, 0.9995], ["Ga", 0.3342, 0.6655, 0.0005], ["Ga", 0.3303, 0.1632, 0.0008], ["Ga", 0.499, 0.494, 0.9992], ["Ga", 0.6676, 0.8326, 0.0017], ["Ga", 0.5018, 0.0016, 0.9999], ["Ga", 0.6702, 0.3286, 0.0004], ["Ga", 0.8337, 0.6607, 0.9993], ["Ga", 0.8372, 0.1638, 0.9973], ["N", 0.1674, 0.6653, 0.0139], ["N", 0.3321, 0.9967, 0.0133], ["N", 0.168, 0.1709, 0.0147], ["N", 0.3366, 0.5, 0.0137], ["N", 0.4992, 0.8337, 0.0139], ["N", 0.5014, 0.3288, 0.0137], ["N", 0.6661, 0.6616, 0.0128], ["N", 0.8345, 0.9999, 0.0144], ["N", 0.6709, 0.163, 0.0134], ["N", 0.836, 0.4959, 0.014], ["N", 0.9972, 0.8301, 0.0141], ["N", 0.0001, 0.3311, 0.013], ["Ga", 0.1665, 0.6664, 0.0557], ["Ga", 0.3333, 0.9995, 0.0556], ["Ga", 0.167, 0.168, 0.0561], ["Ga", 0.3339, 0.4998, 0.0556], ["Ga", 0.4995, 0.8336, 0.0557], ["Ga", 0.5004, 0.3329, 0.0555], ["Ga", 0.6667, 0.6655, 0.0553], ["Ga", 0.8337, 0.001, 0.0558], ["Ga", 0.6679, 0.1661, 0.0553], ["Ga", 0.834, 0.4995, 0.0556], ["Ga", 0.9991, 0.8325, 0.0558], ["Ga", 0.9997, 0.3327, 0.0551], ["N", 0.0, 0.5, 0.0696], ["N", 0.1667, 0.8333, 0.0696], ["N", 0.0, 0.0, 0.0696], ["N", 0.1667, 0.3333, 0.0696], ["N", 0.3333, 0.6667, 0.0696], ["N", 0.3333, 0.1667, 0.0696], ["N", 0.5, 0.5, 0.0696], ["N", 0.6667, 0.8333, 0.0696], ["N", 0.5, 0.0, 0.0696], ["N", 0.6667, 0.3333, 0.0696], ["N", 0.8333, 0.6667, 0.0696], ["N", 0.8333, 0.1667, 0.0696], ["Ga", 0.0, 0.5, 0.1116], ["Ga", 0.1667, 0.8333, 0.1116], ["Ga", 0.0, 0.0, 0.1116], ["Ga", 0.1667, 0.3333, 0.1116], ["Ga", 0.3333, 0.6667, 0.1116], ["Ga", 0.3333, 0.1667, 0.1116], ["Ga", 0.5, 0.5, 0.1116], ["Ga", 0.6667, 0.8333, 0.1116], ["Ga", 0.5, 0.0, 0.1116], ["Ga", 0.6667, 0.3333, 0.1116], ["Ga", 0.8333, 0.6667, 0.1116], ["Ga", 0.8333, 0.1667, 0.1116], ["N", 0.1667, 0.6667, 0.1254], ["N", 0.3333, 1.0, 0.1254], ["N", 0.1667, 0.1667, 0.1254], ["N", 0.3333, 0.5, 0.1254], ["N", 0.5, 0.8333, 0.1254], ["N", 0.5, 0.3333, 0.1254], ["N", 0.6667, 0.6667, 0.1254], ["N", 0.8333, 1.0, 0.1254], ["N", 0.6667, 0.1667, 0.1254], ["N", 0.8333, 0.5, 0.1254], ["N", 0.0, 0.8333, 0.1254], ["N", 1.0, 0.3333, 0.1254], ["Ga", 0.1667, 0.6667, 0.1674], ["Ga", 0.3333, 1.0, 0.1674], ["Ga", 0.1667, 0.1667, 0.1674], ["Ga", 0.3333, 0.5, 0.1674], ["Ga", 0.5, 0.8333, 0.1674], ["Ga", 0.5, 0.3333, 0.1674], ["Ga", 0.6667, 0.6667, 0.1674], ["Ga", 0.8333, 1.0, 0.1674], ["Ga", 0.6667, 0.1667, 0.1674], ["Ga", 0.8333, 0.5, 0.1674], ["Ga", 0.0, 0.8333, 0.1674], ["Ga", 1.0, 0.3333, 0.1674], ["N", 0.0, 0.5, 0.1812], ["N", 0.1667, 0.8333, 0.1812], ["N", 0.0, 0.0, 0.1812], ["N", 0.1667, 0.3333, 0.1812], ["N", 0.3333, 0.6667, 0.1812], ["N", 0.3333, 0.1667, 0.1812], ["N", 0.5, 0.5, 0.1812], ["N", 0.6667, 0.8333, 0.1812], ["N", 0.5, 0.0, 0.1812], ["N", 0.6667, 0.3333, 0.1812], ["N", 0.8333, 0.6667, 0.1812], ["N", 0.8333, 0.1667, 0.1812], ["Ga", 0.0, 0.5, 0.2232], ["Ga", 0.1667, 0.8333, 0.2232], ["Ga", 0.0, 0.0, 0.2232], ["Ga", 0.1667, 0.3333, 0.2232], ["Ga", 0.3333, 0.6667, 0.2232], ["Ga", 0.3333, 0.1667, 0.2232], ["Ga", 0.5, 0.5, 0.2232], ["Ga", 0.6667, 0.8333, 0.2232], ["Ga", 0.5, 0.0, 0.2232], ["Ga", 0.6667, 0.3333, 0.2232], ["Ga", 0.8333, 0.6667, 0.2232], ["Ga", 0.8333, 0.1667, 0.2232], ["N", 0.1667, 0.6667, 0.237], ["N", 0.3333, 1.0, 0.237], ["N", 0.1667, 0.1667, 0.237], ["N", 0.3333, 0.5, 0.237], ["N", 0.5, 0.8333, 0.237], ["N", 0.5, 0.3333, 0.237], ["N", 0.6667, 0.6667, 0.237], ["N", 0.8333, 1.0, 0.237], ["N", 0.6667, 0.1667, 0.237], ["N", 0.8333, 0.5, 0.237], ["N", 0.0, 0.8333, 0.237], ["N", 1.0, 0.3333, 0.237], ["H", 0.3333, 1.0, 0.2589], ["H", 0.1667, 0.1667, 0.2589], ["H", 0.3333, 0.5, 0.2589], ["H", 0.5, 0.8333, 0.2589], ["H", 0.6667, 0.6667, 0.2589], ["H", 0.6667, 0.1667, 0.2589], ["H", 0.8333, 0.5, 0.2589], ["H", 0.0, 0.8333, 0.2589], ["H", 1.0, 0.3333, 0.2589], ["Ga", 0.7303, 0.8151, 0.8497], ["O", 0.5054, 0.7688, 0.7544], ["O", 0.3436, 0.5333, 0.9089], ["O", 0.6643, 0.844, 0.9628], ["Ga", 0.8458, 0.7064, 0.897], ["Ga", 0.3852, 0.0695, 0.8248], ["Ga", 0.5266, 0.6363, 0.8978], ["O", 0.7163, 0.7035, 0.7082], ["O", 0.7536, 0.7992, 0.8115], ["Ga", 0.1388, 0.1557, 0.6584], ["O", 0.8293, 0.7012, 0.6464], ["O", 0.1359, 0.7276, 0.8607], ["O", 0.741, 0.2701, 0.6927], ["O", 0.2568, 0.9031, 0.8043], ["O", 0.3897, 0.3408, 0.8654], ["Sc", 0.7492, 0.6244, 0.7974], ["O", 0.1273, 0.4926, 0.6933], ["Ga", 0.8959, 0.2292, 0.9223], ["Ga", 0.5169, 0.9043, 0.7319], ["Ga", 0.003, 0.6502, 0.9426], ["O", 0.6499, 0.4299, 0.8211], ["O", 0.4447, 0.8009, 0.8127], ["O", 0.5276, 0.4124, 0.6916], ["O", 0.7638, 0.0468, 0.7925], ["O", 0.1714, 0.6712, 0.9145], ["O", 0.247, 0.0822, 0.7389], ["O", 0.2386, 0.238, 0.9099], ["O", 0.8543, 0.1485, 0.9582], ["O", 0.3129, 0.1834, 0.6433], ["Ga", 0.1331, 0.9747, 0.9424], ["O", 0.0586, 0.0114, 0.7948], ["O", 0.9004, 0.5974, 0.7071], ["O", 0.6226, 0.2974, 0.6401], ["O", 0.4686, 0.4709, 0.7518], ["Sc", 0.2169, 0.3596, 0.8803], ["O", 0.2573, 0.5463, 0.751], ["O", 0.11, 0.9717, 0.6884], ["O", 0.4212, 0.1178, 0.696], ["O", 0.6037, 0.3022, 0.7378], ["O", 0.8274, 0.6163, 0.9606], ["Ga", 0.7455, 0.327, 0.8253], ["O", 0.1067, 0.6962, 0.7545], ["O", 0.4506, 0.6194, 0.7004], ["O", 0.8549, 0.7692, 0.8616], ["O", 0.9841, 0.8828, 0.7439], ["Ga", 0.5845, 0.1553, 0.7143], ["O", 0.0264, 0.1818, 0.6847], ["O", 0.2458, 0.9982, 0.9117], ["O", 0.6393, 0.8239, 0.9094], ["O", 0.7121, 0.1765, 0.909], ["Ga", 0.7803, 0.4274, 0.726], ["O", 0.1928, 0.3703, 0.9596], ["O", 0.0375, 0.5026, 0.6434], ["O", 0.3523, 0.0503, 0.8628], ["Ga", 0.5793, 0.1637, 0.9356], ["O", 0.6208, 0.7891, 0.6447], ["O", 0.5428, 0.6692, 0.8582], ["O", 0.1313, 0.8203, 0.9609], ["O", 0.8551, 0.2187, 0.6421], ["O", 0.3419, 0.6732, 0.9606], ["Ga", 0.321, 0.4501, 0.7745], ["O", 0.5126, 0.4841, 0.6398], ["Sc", 0.305, 0.7337, 0.7716], ["Sc", 0.4209, 0.2955, 0.7261], ["O", 0.4283, 0.5122, 0.8095], ["Sc", 0.5004, 0.8346, 0.9409], ["Ga", 0.8484, 0.7058, 0.7333], ["Ga", 0.6718, 0.0002, 0.8912], ["O", 0.9474, 0.8481, 0.9219], ["Ga", 0.0014, 0.8447, 0.6592], ["O", 0.2956, 0.1491, 0.9618], ["O", 0.3374, 0.7179, 0.6433], ["O", 0.2429, 0.3084, 0.7193], ["Ga", 0.0264, 0.3382, 0.6643], ["Sc", 0.2805, 0.8652, 0.8908], ["O", 0.3492, 0.9007, 0.7423], ["Ga", 0.0668, 0.5983, 0.7189], ["Sc", 0.0645, 0.3943, 0.8238], ["O", 0.5125, 0.2642, 0.9156], ["O", 0.1546, 0.3202, 0.7905], ["O", 0.0111, 0.0133, 0.9629], ["Sc", 0.0719, 0.1031, 0.7213], ["O", 0.9356, 0.4166, 0.741], ["O", 0.3425, 0.2072, 0.8115], ["O", 0.6554, 0.5837, 0.9056], ["Ga", 0.2743, 0.4871, 0.7133], ["Ga", 0.3127, 0.3116, 0.9453], ["O", 0.7277, 0.7291, 0.7617], ["O", 0.9049, 0.399, 0.8496], ["Ga", 0.4002, 0.6382, 0.8336], ["Ga", 0.6894, 0.1903, 0.6573], ["Ga", 0.2626, 0.9549, 0.7087], ["O", 0.897, 0.5723, 0.9075], ["O", 0.5565, 0.0187, 0.6405], ["Ga", 0.508, 0.8513, 0.6602], ["O", 0.1438, 0.5952, 0.8022], ["Ga", 0.5685, 0.6575, 0.7361], ["Ga", 0.6155, 0.9757, 0.8174], ["O", 0.0544, 0.3853, 0.9068], ["O", 0.2276, 0.5209, 0.8512], ["Sc", 0.8393, 0.9428, 0.9372], ["O", 0.4755, 0.9193, 0.9018], ["O", 0.1913, 0.7604, 0.6958], ["O", 0.1584, 0.3221, 0.6409], ["O", 0.4895, 0.4538, 0.9593], ["Ga", 0.1195, 0.7345, 0.8228], ["O", 0.013, 0.997, 0.6388], ["O", 0.6897, 0.9623, 0.8525], ["O", 0.583, 0.1323, 0.8211], ["Ga", 0.1976, 0.5292, 0.9373], ["Ga", 0.167, 0.6724, 0.6605], ["Sc", 0.6109, 0.6251, 0.6719], ["O", 0.126, 0.7996, 0.6411], ["Ga", 0.9645, 0.5413, 0.7768], ["Ga", 0.3562, 0.1782, 0.8916], ["O", 0.9516, 0.6735, 0.8042], ["Ga", 0.4838, 0.3193, 0.6581], ["O", 0.0974, 0.2426, 0.8443], ["O", 0.8653, 0.0675, 0.9032], ["Sc", 0.6542, 0.4618, 0.9376], ["Sc", 0.8362, 0.1999, 0.7615], ["Sc", 0.0305, 0.54, 0.8829], ["O", 0.5069, 0.0061, 0.9593], ["Sc", 0.1508, 0.9298, 0.7684], ["Ga", 0.4648, 0.382, 0.8298], ["O", 0.5464, 0.9404, 0.694], ["O", 0.0327, 0.5129, 0.9597], ["O", 0.8063, 0.5502, 0.7598], ["O", 0.65, 0.0842, 0.7422], ["O", 0.8716, 0.354, 0.7949], ["O", 0.9321, 0.1021, 0.7479], ["Ga", 0.154, 0.1784, 0.8134], ["O", 0.6752, 0.3147, 0.9609], ["Sc", 0.8566, 0.9337, 0.7777]]}, "definitions": "The barrier for holes is the channel's valence edge less the insulator's, and that for electrons is the insulator's conduction edge less the channel's. By our own rule, the glass's valence edge passes over one filled level for every 20 anions, which in oxides usually puts it 0.2 to 0.7 eV under the highest, and with nitrogen can put it further. Its conduction edge passes over up to as many empty levels that are spread over fewer than ten atoms.", "run_times": ["r²SCAN and HSE06 on the channel's crystal (4 atoms): 11 s on 16 vCPUs (Intel Xeon).", "melt, quench and vibrations of the glass with PET-MAD, 6 runs (115 atoms): 1,073 to 2,518 s each on 4 vCPUs (AMD EPYC, Intel Xeon).", "r²SCAN relaxation of the glass in the DFT code, 6 runs (115 atoms): 68 to 419 s each on 16 vCPUs (AMD EPYC, Intel Xeon).", "levels of the glass in the DFT code, once with HSE06 and twice with dielectric-dependent PBE0, 6 runs (115 atoms): 384 to 700 s each on 16 vCPUs (AMD EPYC, Intel Xeon).", "melt and quench of the insulator on the channel with PET-MAD, 10 runs (302 atoms): 812 to 4,090 s each on 16 vCPUs (AMD EPYC, Intel Xeon).", "r²SCAN relaxation of the stack in the DFT code, 10 runs (392 atoms): 371 to 760 s each on 16 vCPUs (AMD EPYC)."]}